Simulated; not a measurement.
{"formula": "Ni9GaAs2", "space_group": "P4/mmm", "property": "Bader charges", "method": {"name": "r²SCAN, with Bader's analysis of the density", "program": "our DFT code", "known_error": "In our tests on over 100 crystals, our DFT code's and VASP's mean charges of an element differed by 0.01 e in the median, and by about 0.3 e at most, in perchlorates, where our DFT code's match a calculation with all the electrons."}, "notes": ["Sites are numbered by element in the order of the structure's list, and are given only where an element's atoms differ by 0.05 e or more.", "A Bader charge is not an oxidation state: in a salt it's usually smaller, and in an alloy it also counts how the atoms share the space.", "Our own script averages the atoms' charges, and gives any maximum of the density on a bond between two like atoms of a non-metal or metalloid to those atoms.", "Electrons between the atoms, as in an electride, count as an atom's unless the density has a maximum there."], "values": {"mean_charges_e": {"Ni": -0.02, "Ga": 0.45, "As": -0.14}, "charges_of_unlike_sites_e": {"Ni1": -0.14, "Ni2": 0.05, "Ni3": 0.04, "Ni4": -0.05}, "mean_basin_volumes_Å3": {"Ni": 10.5, "Ga": 11.1, "As": 13.8}}, "structure": {"cell": {"a": 3.542, "c": 10.629}, "sites": [["Ni", "1a", 0, 0, 0], ["Ni", "2e", 0, 0.5, 0.5], ["Ni", "2g", 0, 0, 0.3361], ["Ni", "4i", 0, 0.5, 0.1682], ["Ga", "1c", 0.5, 0.5, 0], ["As", "2h", 0.5, 0.5, 0.3289]], "relaxed_in": "r²SCAN", "starting_structure": "a calculated one from the Alexandria database"}, "ground_state": {"method": "r²SCAN", "program": "our DFT code", "energy_above_hull_meV_per_atom": 37, "magnetic_order": "none"}, "run_times": {"this_property": ["Our DFT code, r²SCAN single point with Bader charges (12 atoms, 726 k-points): 50 s on 4 vCPUs (AMD EPYC)."]}}